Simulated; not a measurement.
{"formula": "InS", "space_group": "Pnnm", "property": "Seebeck coefficient against doping and temperature", "of": {"carriers": "holes"}, "method": {"name": "Boltzmann equation at a constant relaxation time, on HSE06's bands with spin–orbit coupling, as our own script fitted them to its levels and r²SCAN's", "program": "The DFT code and BoltzTraP2 26.3.1", "known_error": "In our only tests with gaps over 1 eV in r²SCAN, on three oxides and TiCoSb, whose gaps reach 2.2 eV, it fell short of all 14 measured coefficients, typically by a third. Our checks add no k-points between the lines that a note describes, so a value can occasionally be off by several times what they show, above all where many bands cross near an edge, as in a supercell."}, "notes": ["Each mass is that of one parabolic band with as many holes and the same conductivity or Seebeck coefficient.", "The values without an axis are for grains of all orientations side by side.", "While one sign of carrier conducts, the coefficient depends on how the relaxation time changes with energy, and not on its length. The second set of values has scattering in proportion to the density of states, which in doped crystals missed measurements by more, nearly always falling short, and sometimes had the wrong sign.", "The highest power factor is sought among the dopings of 10¹⁷ to 10²¹ per cm³ that give the coefficient the carriers' own sign, and leave the Fermi level within 0.5 eV of the gap.", "Doping only moves the Fermi level in the static crystal's bands, which is crude at 10²¹ per cm³. Phonon drag and polarons are left out, and whether the crystal can be so doped or so heated isn't calculated.", "The remaining notes are on the crystal's structure and ground state.", "The gap in r²SCAN is typically 20 to 30% too narrow, by our tests."], "structure": {"cell": {"a": 4.706, "b": 10.657, "c": 3.964}, "sites": [["In", "4g", 0.124, 0.1194, 0], ["S", "4g", 0.042, 0.6552, 0]], "relaxed_in": "r²SCAN", "starting_structure": "a calculated one from the Materials Project"}, "values": {"net_doping_per_cm3": [1e+18, 1e+19, 1e+20, 1e+21], "seebeck_coefficient_microvolt_per_K": {"300 K": [491, 295, 123, 33], "600 K": [588, 390, 204, 78], "900 K": [653, 455, 264, 115]}, "seebeck_coefficient_with_scattering_by_density_of_states_microvolt_per_K": {"300 K": [441, 247, 81, -24], "600 K": [526, 329, 142, -1], "900 K": [579, 381, 188, 27]}, "seebeck_coefficient_by_axis_microvolt_per_K": {"a": {"300 K": [487, 292, 120, 17], "600 K": [580, 382, 194, 53], "900 K": [636, 438, 245, 87]}, "b": {"300 K": [null, null, 127, null], "600 K": [597, 400, 214, 106], "900 K": [675, 477, 287, 148]}, "c": {"300 K": [494, 299, 126, 48], "600 K": [596, 399, 213, 91], "900 K": [666, 468, 278, 126]}}, "conductivity_over_relaxation_time_1e18_per_ohm_m_s": {"300 K": [0.049, 0.48, 4.5, 30], "600 K": [0.043, 0.43, 4.1, 28], "900 K": [0.036, 0.36, 3.5, 26]}, "conductivity_over_relaxation_time_by_axis_1e18_per_ohm_m_s": {"a": {"300 K": [0.079, 0.79, 7.2, 41], "600 K": [0.068, 0.67, 6.3, 37], "900 K": [0.054, 0.54, 5.1, 32]}, "b": {"300 K": [null, null, 2.3, 17], "600 K": [0.022, 0.22, 2.2, 17], "900 K": [0.02, 0.2, 2.0, 17]}, "c": {"300 K": [0.042, 0.42, 4.1, 33], "600 K": [0.039, 0.39, 3.8, 31], "900 K": [0.035, 0.35, 3.4, 28]}}, "fermi_level_below_the_valence_band_top_eV": {"300 K": [-0.08, -0.02, 0.07, 0.28], "600 K": [-0.23, -0.1, 0.03, 0.26], "900 K": [-0.4, -0.22, -0.03, 0.23]}, "conductivity_mass_in_electron_masses": {"300 K": [0.58, 0.58, 0.62, 0.93], "600 K": [0.66, 0.66, 0.69, 0.99], "900 K": [0.77, 0.78, 0.81, 1.1]}, "seebeck_mass_in_electron_masses": {"300 K": [0.98, 0.98, 1.0, 1.1], "600 K": [1.0, 1.0, 1.1, 1.3], "900 K": [1.1, 1.1, 1.2, 1.4]}, "highest_power_factor_over_relaxation_time_1e10_W_per_m_K2_s": {"300 K": 6.9, "600 K": 19, "900 K": 34}, "doping_at_that_power_factor_per_cm3": {"300 K": 8e+19, "600 K": 3e+20, "900 K": 7e+20}, "seebeck_coefficient_at_that_power_factor_microvolt_per_K": {"300 K": 135, "600 K": 136, "900 K": 130}, "gap_of_these_bands_eV": 2.21}, "ground_state": {"method": "r²SCAN", "program": "dft", "energy_above_hull_meV_per_atom": 0, "magnetic_order": "none"}, "notes_on_the_results": {"notes": ["The bands are r²SCAN's, corrected by a fit to HSE06's own levels at 49 k-points. Near the edges the fit misses a point that is left out of it by about 3 meV, on average.", "The bands have a gap of 2.21 eV.", "Within 0.3 eV of their top, the valence bands have maxima at a point near k = (0.36, 0, 0) (2 valleys). Here k is in the reciprocal axes of the conventional cell. Valleys with a barrier of under 15 meV between them count as one. Where two bands cross, the interpolation can make the crossing look like a valley.", "The sums count the calculated bands' states within 1.2 eV of the band edges, with BoltzTraP2's limit on the Fermi function's argument (fd._FD_XMAX) set to 60. For the second set, our script finds the mean squared velocity at each energy in bins of 0.005 meV, on up to eight randomly shifted k-meshes.", "BoltzTraP2 interpolated the bands from 1,037 k-points that symmetry leaves distinct, and misses further points near the edges by about 3 meV. The crystal's lattice planes lie up to 10.7 Å apart, so each k-point near a band edge was put on a line of 12 across the zone, at right angles to those planes. As a check, the sums were repeated with lines of half as many, and with a Fourier series that is smoother from one line to the next, each time with other random shifts. That changes the given tables of Seebeck coefficients and conductivities by 4% or less, with a coefficient's size taken as at least 86 μV/K and at most 500. Any that it changes by over 5%, or doesn't give, is null, as is an axis's coefficient wherever its conductivity is. So is any mass or power factor that rests on one, or itself changes by over 10%, or whose best doping isn't settled.", "The remaining notes are on the crystal's structure and ground state.", "The crystal's relaxation began in space group P2_1/c with 8 atoms in the primitive cell, and ended within 0.03 Å of the higher symmetry of space group Pnnm."]}, "run_times": {"this_property": ["r²SCAN+SOC single point with band energies, 8 runs (8 atoms, 48 k-points): from 9 s (bands at 46 k-points) to 34 s (bands at 163 k-points) on 16 vCPUs, summing to 2.8 min.", "r²SCAN+SOC single point with band energies, 3 runs (8 atoms, 48 k-points): from 9 s (bands at 12 k-points) to 17 s (bands at 7 k-points) on 4 vCPUs (AMD EPYC), summing to 37 s.", "Gaussian-process model of a hybrid's correction to the bands, 3 runs: 1 s each on 4 vCPUs (Intel Xeon), summing to 3 s.", "HSE06+SOC single point with band energies, 2 runs (8 atoms, 30 k-points, light settings): 78 s (bands at 21 k-points) and 90 s (bands at 16 k-points) on 16 vCPUs (AMD EPYC).", "BoltzTraP2, band interpolation and Boltzmann transport, 3 runs (8 atoms, 6 bands): from 20 s (1,037 irreducible k-points) to 35 s (748 irreducible k-points) on 4 vCPUs (AMD EPYC), summing to 89 s.", "BoltzTraP2, band interpolation and search for valleys (8 atoms, 6 bands, 358 irreducible k-points): 14 s on 4 vCPUs (AMD EPYC).", "Together these used 99 vCPU-minutes."]}}